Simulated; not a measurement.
{"formula": "Sc2Mg2Ag2AuTl", "space_group": "P-4m2", "property": "relaxed structure and formation energy", "method": {"name": "r²SCAN", "program": "our DFT code", "known_error": "On alloys and other crystals with few anions or none in our tests, it missed measured formation enthalpies by 0.05 eV per atom and volumes by 1.5% on average. Its competing phases and elements may have used any of our builds. Put on one zero, their energies agreed within 0.13 meV per atom in nine of ten, but about one magnetic run in fifty ended in another state."}, "notes": ["A learned potential took the relaxation's first steps, and DFT finished it. No distortion of lower symmetry was looked for, except any that an order of spins or orbitals brings, so the crystal may be unstable against one.", "The values with spin–orbit coupling rest on a further run, with no atom moved. All the others leave it out. In our tests on six compounds, our DFT code and VASP differed by 0.01 eV per atom on average in the coupling's effect on the formation energy.", "The hull is built from a list of measured and predicted phases of these elements, in the same method. Most of those were relaxed by a learned potential and then loosely by DFT, which in a few left the potential's cell as it was.", "In our tests the cohesive energies of 22 transition metals missed by 0.4 eV per atom on average, and a compound carries its elements' errors in proportion.", "Without spin–orbit coupling, which lowers free atoms of Tl, Pb, Bi and Po, the cohesive energy is too high.", "The states at the Fermi level are averaged over about 0.1 eV.", "A label such as Ag1 counts that element's sites, in the structure's order.", "The formation energy is relative to hcp Sc (ferromagnetic in r²SCAN, unlike the real metal; the moments lower that metal by about 40 meV per Sc atom), hcp Mg, fcc Ag, fcc Au and hcp Tl.", "Our list of phases has no other structure of this formula, so none was compared."], "structure": {"cell": {"a": 4.779, "c": 6.844}, "sites": [["Sc", "2g", 0, 0.5, 0.2367], ["Mg", "2g", 0, 0.5, 0.7629], ["Ag", "1a", 0, 0, 0], ["Ag", "1c", 0.5, 0.5, 0.5], ["Au", "1b", 0.5, 0.5, 0], ["Tl", "1d", 0, 0, 0.5]], "relaxed_in": "r²SCAN", "before_relaxation": {"source": "a calculated one from the Open Quantum Materials Database", "space_group": "P-4m2", "cell": {"a": 4.795, "c": 6.841}, "sites": [["Sc", "2g", 0, 0.5, 0.2358], ["Mg", "2g", 0, 0.5, 0.7621], ["Ag", "1a", 0, 0, 0], ["Ag", "1c", 0.5, 0.5, 0.5], ["Au", "1b", 0.5, 0.5, 0], ["Tl", "1d", 0, 0, 0.5]]}}, "values": {"formation_energy_eV_per_atom": -0.41, "energy_above_hull_meV_per_atom": 2, "cohesive_energy_eV_per_atom": 3.25, "band_gap_eV": 0.0, "states_at_fermi_level_per_eV_per_atom": 0.48, "unenhanced_sommerfeld_coefficient_mJ_per_K2_per_mol_of_atoms": 1.14, "density_g_per_cm3": 8.03, "volume_Å3_per_atom": 19.53, "magnetic_order": "none", "formation_energy_with_spin_orbit_eV_per_atom": -0.433, "band_gap_with_spin_orbit_eV": 0.0, "states_at_fermi_level_with_spin_orbit_per_eV_per_atom": 0.48, "dimensions_of_bonding": 3, "is_polar": false, "nearest_neighbours_Å": {"Mg–Ag": 2.89, "Sc–Ag": 2.89, "Sc–Au": 2.89, "Mg–Tl": 2.99}, "neighbours": {"Sc": "4 Ag (2 at 2.89 and 2 at 2.99 Å), 2 Au at 2.89 Å, 2 Tl at 2.99 Å and 5 Mg (1 at 3.24 and 4 at 3.38 Å)", "Mg": "4 Ag (2 at 2.89 and 2 at 2.99 Å), 2 Au at 2.89 Å, 2 Tl at 2.99 Å and 5 Sc (1 at 3.24 and 4 at 3.38 Å)", "Ag1": "4 Sc at 2.89 Å, 4 Mg at 2.89 Å, 4 Au at 3.38 Å and 2 Tl at 3.42 Å", "Ag2": "4 Mg at 2.99 Å, 4 Sc at 2.99 Å, 4 Tl at 3.38 Å and 2 Au at 3.42 Å", "Au": "4 Sc at 2.89 Å, 4 Mg at 2.89 Å and 6 Ag (4 at 3.38 and 2 at 3.42 Å)", "Tl": "4 Mg at 2.99 Å, 4 Sc at 2.99 Å and 6 Ag (4 at 3.38 and 2 at 3.42 Å)"}, "lowest_mixture_of_other_formulas": [{"formula": "MgAg", "space_group": "Pm-3m", "share_of_atoms": 0.481, "formation_energy_eV_per_atom": -0.211, "structure_is_from": "the Materials Project"}, {"formula": "Sc5AuTl3", "space_group": "Cmc2_1", "share_of_atoms": 0.292, "formation_energy_eV_per_atom": -0.502, "structure_is_by_analogy": true}, {"formula": "Sc2Au2Tl", "space_group": "P4_2/mnm", "share_of_atoms": 0.139, "formation_energy_eV_per_atom": -0.711, "structure_is_by_analogy": true}, {"formula": "Sc3MgAu4", "space_group": "R-3m", "share_of_atoms": 0.074, "formation_energy_eV_per_atom": -0.823, "structure_is_from": "Alexandria"}, {"formula": "ScAg2", "space_group": "I4/mmm", "share_of_atoms": 0.014, "formation_energy_eV_per_atom": -0.292, "structure_is_from": "the Materials Project"}], "energy_above_that_mixture_meV_per_atom": 2}, "notes_on_the_results": {"notes": ["No lower state came from starting with parallel or opposed spins."]}, "run_times": {"relaxation_and_ground_state": ["The learned potential PET-MAD, first guess at the structure, which DFT may not use (8 atoms): 11 s on 4 vCPUs (AMD EPYC).", "Our DFT code, r²SCAN single point, 10 runs: from 12 s (8 atoms, 216 k-points, light settings) to 51 s (16 atoms, 128 k-points, spin-polarised, light settings) on 4 vCPUs (Intel Xeon), summing to 4.8 min.", "Our DFT code, r²SCAN single point, 2 runs (16 atoms, spin-polarised, light settings): 21 s (108 k-points) and 30 s (128 k-points) on 16 vCPUs (Intel Xeon).", "Our DFT code, r²SCAN relaxation (8 atoms, 256 k-points, 4 steps): 24 s on 4 vCPUs (Intel Xeon).", "Our DFT code, r²SCAN single point with band energies (8 atoms, 256 k-points, bands at 157 k-points): 32 s on 4 vCPUs (Intel Xeon).", "Our DFT code, r²SCAN single point with density of states (8 atoms, 108 k-points, 864-point k-mesh for the density of states): 23 s on 4 vCPUs (Intel Xeon).", "Our DFT code, r²SCAN+SOC single point with density of states (8 atoms, 108 k-points, 864-point k-mesh for the density of states): 28 s on 16 vCPUs (Intel Xeon).", "Together these used 46 vCPU-minutes."]}}